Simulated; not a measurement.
{"formula": "C17H14FIO2S", "space_group": "P-1", "property": "spin–orbit splittings at the band edges", "method": {"name": "r²SCAN with spin–orbit coupling", "program": "dft", "known_error": "In our tests on 11 semiconductors with no atom heavier than tellurium, r²SCAN's split-off energies were typically 5% under the measured ones (in Carrier and Wei, arXiv:cond-mat/0403409), while its gaps are usually too narrow, and its spin splittings have had only one test against measurement (Sakano et al., arXiv:1205.3005)."}, "notes": ["The bands, and so the gap, were made self-consistent with spin–orbit coupling, with no atom moved.", "The crystal has an inversion, which with time reversal keeps every level twofold, so no band's spins are split.", "Coordinates of k are in the reciprocal axes of the conventional cell.", "The remaining notes are on the crystal's structure and ground state.", "In a crystal of molecules, the gap in r²SCAN+rVV10 was typically 35 to 45% narrower than by G₀W₀ in our tests."], "values": {"r²SCAN_gap_without_the_coupling_eV": 2.87, "r²SCAN_gap_with_the_coupling_eV": 2.85, "valence_top_at": "near k = (0.5, 0.17, 0.5)", "conduction_bottom_at": "near k = (0.42, −0.08, 0.17)", "valence_spin_splitting_meV": 0, "valence_spin_splitting_coefficient_α_eV_Å": 0, "conduction_spin_splitting_meV": 0, "conduction_spin_splitting_coefficient_α_eV_Å": 0}, "structure": {"cell": {"a": 7.256, "b": 10.214, "c": 10.844, "alpha": 75.82, "beta": 87.45, "gamma": 74.1}, "sites": [["C", "2i", 0.0134, 0.2166, 0.3177], ["C", "2i", 0.0105, 0.768, 0.1767], ["C", "2i", 0.0201, 0.6975, 0.5984], ["C", "2i", 0.0416, 0.0876, 0.7966], ["C", "2i", 0.0567, 0.7258, 0.8063], ["C", "2i", 0.127, 0.5587, 0.6319], ["C", "2i", 0.1637, 0.5853, 0.8446], ["C", "2i", 0.2009, 0.5034, 0.7548], ["C", "2i", 0.2357, 0.5215, 0.9739], ["C", "2i", 0.2588, 0.5702, 0.0786], ["C", "2i", 0.3381, 0.4491, 0.1804], ["C", "2i", 0.3595, 0.3344, 0.1273], ["C", "2i", 0.393, 0.425, 0.3077], ["C", "2i", 0.435, 0.1951, 0.1902], ["C", "2i", 0.445, 0.0799, 0.1258], ["C", "2i", 0.4681, 0.2862, 0.3729], ["C", "2i", 0.4911, 0.1733, 0.3166], ["H", "2i", 0.0252, 0.7906, 0.8741], ["H", "2i", 0.0425, 0.6839, 0.2636], ["H", "2i", 0.0827, 0.005, 0.884], ["H", "2i", 0.0788, 0.9275, 0.2498], ["H", "2i", 0.1002, 0.2478, 0.8789], ["H", "2i", 0.0977, 0.1085, 0.3487], ["H", "2i", 0.162, 0.0767, 0.7326], ["H", "2i", 0.1551, 0.4961, 0.5621], ["H", "2i", 0.2925, 0.3971, 0.7813], ["H", "2i", 0.3015, 0.0683, 0.1136], ["H", "2i", 0.381, 0.5106, 0.3525], ["H", "2i", 0.4499, 0.9332, 0.628], ["H", "2i", 0.4692, 0.021, 0.8193], ["H", "2i", 0.4972, 0.8965, 0.9693], ["O", "2i", 0.2938, 0.3779, 0.004], ["O", "2i", 0.382, 0.7536, 0.1633], ["S", "2i", 0.2249, 0.7468, 0.0818], ["I", "2i", 0.4529, 0.7547, 0.4338], ["F", "2i", 0.0539, 0.2487, 0.5208]], "relaxed_in": "r²SCAN+rVV10", "starting_structure": "a measured one from the Crystallography Open Database"}, "ground_state": {"method": "r²SCAN+rVV10", "program": "dft", "energy_above_hull_meV_per_atom": 224, "magnetic_order": "none"}, "notes_on_the_results": {"notes": ["Without the coupling, neither edge is a threefold level that lies clear of the other bands, so no split-off energy is given.", "The remaining notes are on the crystal's structure and ground state.", "Its volume ends 5% smaller than in the measured structure from which it began. The calculation leaves out thermal and zero-point expansion."]}, "run_times": {"this_property": ["r²SCAN single point, 2 runs (72 atoms): 6 s (18 k-points) and 57 s (60 k-points) on 16 vCPUs.", "r²SCAN single point with band energies, 2 runs (72 atoms, 18 k-points): 24 s (bands at 29 k-points) and 75 s (bands at 70 k-points) on 16 vCPUs.", "r²SCAN+SOC single point with band energies (72 atoms, 18 k-points, with a search for the band edges over many further k-points): 22 s on 16 vCPUs (AMD EPYC).", "Together these used 49 vCPU-minutes."]}}